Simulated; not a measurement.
{"formula": "K3CeAc2O6", "space_group": "C2/m", "property": "Bader charges", "method": {"name": "r²SCAN+U (U = 1 eV on Ce), with Bader's analysis of the density", "program": "our DFT code", "known_error": "In our tests on over 100 crystals, our DFT code's and VASP's mean charges of an element differed by 0.01 e in the median, and by about 0.3 e at most, in perchlorates, where our DFT code's match a calculation with all the electrons."}, "notes": ["A Bader charge is not an oxidation state: in a salt it's usually smaller, and in an alloy it also counts how the atoms share the space.", "Our own script averages the atoms' charges, and gives any maximum of the density on a bond between two like atoms of a non-metal or metalloid to those atoms.", "The values leave out spin–orbit coupling.", "The remaining notes are on the crystal's structure and ground state.", "In our tests on UO₂, CeO₂ and CeF₃, the gap in r²SCAN+U was about 1 to 3 eV too narrow (against the measured gaps in Chen and Kaltsoyannis, J. Phys. Chem. C 126, 11426, 2022; Lukens et al., Chemical Science, 2023; and Itoh et al., Journal of Luminescence, 2009).", "r²SCAN+U can choose the wrong magnetic order, or give one to a crystal that really has none."], "caution": "The crystal's structure or ground state is in some doubt; see the notes after the results.", "values": {"mean_charges_e": {"K": 0.81, "Ce": 2.03, "Ac": 2.16, "O": -1.46}, "mean_basin_volumes_Å3": {"K": 20.4, "Ce": 18.8, "Ac": 22.8, "O": 17.9}}, "structure": {"cell": {"a": 6.561, "b": 11.37, "c": 6.62, "beta": 109.24}, "sites": [["K", "2a", 0, 0, 0], ["K", "4g", 0, 0.3383, 0], ["Ce", "2d", 0, 0.5, 0.5], ["Ac", "4h", 0, 0.1669, 0.5], ["O", "4i", 0.2426, 0, 0.695], ["O", "8j", 0.2262, 0.339, 0.696]], "relaxed_in": "r²SCAN+U (U = 1 eV on Ce)", "starting_structure": "a calculated one from the Alexandria database"}, "ground_state": {"method": "r²SCAN+U", "program": "our DFT code", "energy_above_hull_meV_per_atom": 4, "magnetic_order": "ferromagnetic", "kind_of_order_is_decided_in_this_method": false}, "notes_on_the_results": {"notes": ["The remaining notes are on the crystal's structure and ground state.", "The magnetic order is undecided, since the lowest states are too close to rank with confidence."]}, "run_times": {"this_property": ["Our DFT code, r²SCAN+U single point with Bader charges (12 atoms, 192 k-points, spin-polarised): 37 s on 16 vCPUs (Intel Xeon)."]}}